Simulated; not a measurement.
{"formula": "Ag", "space_group": "P6_3/mmc", "property": "orbital make-up of the electronic states", "method": {"name": "r²SCAN, with Löwdin's projections of the states", "program": "our DFT code", "known_error": "In our tests on 61 crystals, our DFT code and VASP agreed within 0.05 eV on a centre and 1 point on a share nine times in ten, but another choice of orbitals often changes a share by 10 to 60% of itself, and typically moves a centre by 0.1 eV, or by 0.3 for an early metal's d and 0.7 for a metal's p."}, "notes": ["Our DFT code projects the states on free atoms' orbitals, made orthogonal by Löwdin's method, and our own script averages over energy, so counts and shares are approximate.", "A shell's centre is the mean energy of the middle 80% of its filled states, over all its element's atoms, and its marks are the means around their 10% and 90% points. Its count includes its share of the bonds, so a formally empty shell has one too.", "Energies are from the Fermi level, and states are counted down to −12 eV. A shell may have gaps between its marks, so its centre is a mean and needn't be a level. Weight in a distant band can pull a mark far out, and the centre too.", "Densities of states are of both spins, and are converged to about 5%, except beside narrow peaks and in dips. Those at the Fermi level are averaged over about 0.1 eV, so beside a steep edge they take in its tail."], "caution": "Some of these results are doubtful; see the notes after them.", "values": {"filled_shells": {"Ag 4d": {"electrons_per_atom": 9.9, "centre_eV": -4.75, "lower_mark_eV": -6.2, "upper_mark_eV": -3.4}}, "states_at_the_fermi_level_per_eV_per_atom": 0.27, "mean_states_per_eV_per_atom_in_ranges_from_the_fermi_level": {"−1.5 to 0 eV": 0.24, "−0.3 to 0 eV": 0.26, "0 to 0.3 eV": 0.28, "0 to 1.5 eV": 0.26}, "shares_at_the_fermi_level_percent": {"Ag 4d": 14, "the rest": 86}, "states_at_the_fermi_level_per_eV_per_atom_of_its_element": {"Ag 4d": 0.037}}, "structure": {"cell": {"a": 2.898, "c": 4.764}, "sites": [["Ag", "2c", "1/3", "2/3", 0.25]], "relaxed_in": "r²SCAN", "starting_structure": "a measured one from the Crystallography Open Database"}, "ground_state": {"method": "r²SCAN", "program": "our DFT code", "energy_above_hull_meV_per_atom": 4, "magnetic_order": "none"}, "notes_on_the_results": {"notes": ["Within 1.5 eV of the Fermi level the density of states, per eV and atom and averaged over about 0.1 eV, is highest (0.28) at +0.05 eV. Within 1.5 eV of the Fermi level it is lowest (0.21) at the lower end of that range.", "The rest of the states lies in shells that aren't named, such as most elements' outer s, or in no orbital, as between the atoms. At the Fermi level it is so large that the named shells are a poor description. Most metals' empty p shells aren't projected on, so their neighbours' counts and shares take in part of that weight.", "The remaining notes are on the crystal's structure and ground state.", "r²SCAN puts another form of this element lower, and its energy above the hull is measured from that."]}, "run_times": {"this_property": ["Our DFT code, r²SCAN single point with density of states (2 atoms, 1,568 k-points, 9,464-point k-mesh for the density of states): 12 s on 4 vCPUs (Intel Xeon)."]}}